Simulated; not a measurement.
{"conductor": "CuAl2 (θ phase)", "boundary": "(211) twin boundary", "disorientation_deg": 68, "guest": "Zn in place of Cu", "series": ["The resistance that guests add to the (211) twin boundary of CuAl2 (θ phase)", "The resistance that Zn adds to conductors' grain boundaries"], "method": "Landauer transmission at zero bias between two semi-infinite perfect crystals, from plane-wave PAW DFT in our DFT code, in r²SCAN, PBEsol and LAK (the meta-GGA of Lebeda, Aschebrock and Kümmel), all on one structure. The junction's potential comes from a slab of 120 atoms, with about 15 Å or more of each crystal, k-points that span 38 Å or more, a Gaussian smearing of 0.1 eV and no search for lower electronic states. Each crystal's potential comes from a bulk run of its own. The plane waves fade out smoothly around 450 eV in r²SCAN, 360 eV in PBEsol and 570 eV in LAK. The conductance per area, G, is averaged over the electrons' energies at 300 K, with the atoms at rest, and is summed over 1,317 inequivalent k-points in r²SCAN, which the program refined. With G₁ and G₂ the perfect crystals' ballistic conductances, the specific resistance is 1/G − (1/G₁ + 1/G₂)/2, a formula that takes the arriving electrons' directions to be randomised. 1 fΩ m² is 10⁻¹⁵ Ω m². Those sizes and methods are of the cell with 2.71 guests per nm². The clean boundary has the same cutoffs, in its own repeat.", "structure_found_by": "The clean boundary is flat, ordered and at 0 K. 873 trials on interatomic potentials, ranked by the learned potential PET-MAD, proposed its forms, at the crystal's own composition. r²SCAN relaxed the best in a periodic bicrystal, whose boundaries are about 14 Å apart, and this is the lowest that ended soundly, or the simplest that ties with it. It was then set between two perfect crystals at r²SCAN's lattice, which were held at the offset of that bicrystal's grains, and r²SCAN relaxed the 19 Å between them again, in a slab with about 7 Å or more of each. At 1.36 guests per nm², a learned potential proposed the guest's sites, r²SCAN relaxed 6 of them, and the lowest sound one was taken. Each denser cell starts from that site in a smaller repeat, with no new search, so it needn't be the lowest form at its coverage, and whether it would form wasn't calculated. Every cell was relaxed as a bicrystal with guests at one of its two boundaries, whose grains could part and slide, and then between perfect crystals as the clean one was. The guests are an ordered array, and not a random one. The dilute guest had no moment over 0.1 μB, so no cell has spin.", "tests": "On 15 ordered grain boundaries in 11 conductors, 25 Å of each crystal in the slab changed the resistance by at most 0.5%. Relaxing a region about 10 Å thicker around each of those boundaries changed its resistance by at most 2%. As a second code, SIESTA with TBtrans repeated 200 of our smaller ordered boundaries in PBEsol, on the same structures and by the same formula. Of those, 95 had a guest, and 183 were drawn at random. It gave no result on 2 more. Our DFT code's whole resistance differed from SIESTA's by a median 1.3%, and by at most 20%. In seven null tests, in which the guest was the host's own atom in a shaken supercell, the resistance came within 1.5% of the clean boundary's, and our margin for a real change is twice that. Without the refined run, what the guests add in the main method moved by a median 0.2% of the clean boundary's resistance, and by at most 3%, in 51 cells of 19 cases. A null test at copper's coherent twin was then 3.6% off, so without that run the margin is 7% at a boundary that reflects under a tenth.", "lab_check": "We found no usable measurement of what a known amount of an impurity adds to a boundary's resistance. On elemental metals' clean boundaries this method missed its lab check, as in earlier studies, since real polycrystals resisted up to several times as much.", "doubts": ["Some of these results are doubtful; see the notes after them."], "the_dilute_site": {"about": "In r²SCAN, PBEsol and RPBE, on r²SCAN's structures, scaled to each method's lattice, at a fixed length and at 0 K. A negative energy favours the boundary over the guest's lowest such site in the bulk. In 20 tests, twice the area moved such an energy by about 0.04 eV on average (3 to 6% of the mean size), and by 0.2 eV at most. The lab check above isn't of these energies.", "sort": "in place of Cu", "distance_from_the_boundary's_plane_A": 0.67, "segregation_energy_eV": {"r²SCAN": -0.19, "PBEsol": -0.18, "RPBE": -0.17}}, "by_coverage": [{"guests_per_nm2": 1.36, "guests'_spacing_along_their_rows_and_between_those_A": [8.4, 8.8], "doubts": ["Some of these results are doubtful; see the notes after them."], "results": {"r²SCAN": {"specific_resistance_fOhm_m2": 0.921, "conductance_per_fOhm_m2": 0.5069, "perfect_crystal's_ballistic_conductance_per_fOhm_m2": 0.951, "percent_of_channels_reflected": 46.7, "program's_estimate_of_the_k_sum's_error_in_the_conductance_percent": 0.8}, "PBEsol": {"specific_resistance_fOhm_m2": 0.879, "conductance_per_fOhm_m2": 0.5285, "perfect_crystal's_ballistic_conductance_per_fOhm_m2": 0.987, "percent_of_channels_reflected": 46.4, "program's_estimate_of_the_k_sum's_error_in_the_conductance_percent": 0.8}, "LAK": {"specific_resistance_fOhm_m2": 0.955, "conductance_per_fOhm_m2": 0.4932, "perfect_crystal's_ballistic_conductance_per_fOhm_m2": 0.932, "percent_of_channels_reflected": 47.1, "program's_estimate_of_the_k_sum's_error_in_the_conductance_percent": 0.8}}, "clean_boundary's_specific_resistance_fOhm_m2": {"r²SCAN": 0.914, "PBEsol": 0.867, "LAK": 0.948}, "added_resistance_fOhm_m2": {"r²SCAN": 0.007, "PBEsol": 0.012, "LAK": 0.007}, "added_as_percent_of_the_clean": {"r²SCAN": 1, "PBEsol": 1, "LAK": 1}, "agreement": "The change is within our margin of 3% in every method.", "in_r²SCAN": {"guest's_neighbours_within_1.25_times_its_shortest_bonds_A": {"Cu": [2.37, 2.42, 2.43], "Al": [2.61, 2.66, 2.68, 2.68, 2.69, 2.74, 2.9]}, "widening_over_the_clean_boundary_A": 0.02, "grains'_slide_from_the_start_A": 0.03, "largest_change_in_a_distance_under_3.5_A_from_the_start_A": 0.03, "guest's_Bader_charge_e": -0.75}, "notes_on_the_results": {"doubts": ["In r²SCAN and PBEsol and LAK this cell or the clean one lacks the second, refined self-consistent run, so their difference is less sure."]}}, {"guests_per_nm2": 2.71, "guests'_spacing_along_their_rows_and_between_those_A": [4.9, 7.6], "doubts": ["Some of these results are doubtful; see the notes after them."], "results": {"r²SCAN": {"specific_resistance_fOhm_m2": 0.932, "conductance_per_fOhm_m2": 0.5041, "perfect_crystal's_ballistic_conductance_per_fOhm_m2": 0.951, "percent_of_channels_reflected": 47.0, "program's_estimate_of_the_k_sum's_error_in_the_conductance_percent": 0.7}, "PBEsol": {"specific_resistance_fOhm_m2": 0.889, "conductance_per_fOhm_m2": 0.5258, "perfect_crystal's_ballistic_conductance_per_fOhm_m2": 0.987, "percent_of_channels_reflected": 46.7, "program's_estimate_of_the_k_sum's_error_in_the_conductance_percent": 0.7}, "LAK": {"specific_resistance_fOhm_m2": 0.966, "conductance_per_fOhm_m2": 0.4905, "perfect_crystal's_ballistic_conductance_per_fOhm_m2": 0.932, "percent_of_channels_reflected": 47.4, "program's_estimate_of_the_k_sum's_error_in_the_conductance_percent": 0.7}}, "clean_boundary's_specific_resistance_fOhm_m2": {"r²SCAN": 0.914, "PBEsol": 0.867, "LAK": 0.948}, "added_resistance_fOhm_m2": {"r²SCAN": 0.018, "PBEsol": 0.022, "LAK": 0.018}, "added_as_percent_of_the_clean": {"r²SCAN": 2, "PBEsol": 3, "LAK": 2}, "agreement": "The change is within our margin of 3% in every method.", "in_r²SCAN": {"guest's_neighbours_within_1.25_times_its_shortest_bonds_A": {"Cu": [2.37, 2.43, 2.43], "Al": [2.61, 2.65, 2.65, 2.69, 2.69, 2.73, 2.92]}, "widening_over_the_clean_boundary_A": 0.05, "grains'_slide_from_the_start_A": 0.08, "largest_change_in_a_distance_under_3.5_A_from_the_start_A": 0.1, "guest's_Bader_charge_e": -0.77}, "notes_on_the_results": {"doubts": ["In r²SCAN and PBEsol and LAK this cell or the clean one lacks the second, refined self-consistent run, so their difference is less sure."]}}], "the_boundary": {"about": "In r²SCAN, for the clean boundary in the periodic bicrystal. A bond joins unlike atoms within 3.2 Å. An atom is disturbed if its neighbours lie, as a root mean square, over a tenth of the shortest bond from their places in either grain.", "lattice_constants_A": [6.001, 6.001, 4.8], "energy_J_m2": 0.283, "excess_volume_A3_per_A2": 0.0, "repeat's_area_A2": 36.9, "the_boundary's_plane_is": "no mirror or glide plane", "disturbed_atoms_per_nm2": 35.2, "net_bonds_missing_per_nm2": 2.7, "shortest_distances_A": {"bicrystal": {"Al–Al": 2.63, "Al–Cu": 2.45, "Cu–Cu": 2.38}, "bulk": {"Al–Al": 2.7, "Al–Cu": 2.56, "Cu–Cu": 2.4}}}, "structure_at_2.71_guests_per_nm2": {"guest's_place_among_the_atoms_between_counted_from_0": 24, "repeat_in_the_plane_A": [[7.6847, 0.0, 0.0], [0.8445, 4.8015, 0.0]], "lower_crystal": {"fills_the_heights_below_A": 4.837, "vectors_A": [[0.8445, 4.8015, 0.0], [-7.6847, 0.0, 0.0], [-3.8423, -1.8753, 2.3425]], "atoms_A": [["Cu", 8.47, 4.677, 6.593], ["Cu", 6.971, 6.14, 7.765], ["Al", 12.309, 5.278, 8.298], ["Al", 6.974, 3.665, 8.403], ["Al", 9.965, 3.134, 7.977], ["Al", 9.317, 5.809, 8.723]]}, "atoms_between_A": [["Cu", 2.287, 3.218, 5.419], ["Al", 5.285, 0.218, 5.635], ["Al", 7.63, 2.35, 5.952], ["Al", 2.29, 0.741, 6.062], ["Al", 4.634, 2.893, 6.384], ["Cu", 8.477, 4.678, 6.601], ["Cu", 6.127, 1.351, 7.764], ["Al", 2.281, 3.132, 7.987], ["Al", 3.778, 0.485, 8.308], ["Al", 6.961, 3.676, 8.379], ["Al", 0.793, 0.999, 8.725], ["Cu", 4.618, 2.82, 8.939], ["Cu", 3.132, 4.259, 10.15], ["Al", 6.115, 1.295, 10.301], ["Al", 0.786, 3.388, 10.583], ["Al", 3.158, 1.785, 10.775], ["Al", 5.46, 3.993, 11.079], ["Cu", 0.778, 0.904, 11.281], ["Cu", 6.946, 2.46, 12.342], ["Al", 3.104, 4.136, 12.737], ["Al", 7.805, 4.739, 13.018], ["Al", 4.673, 1.676, 13.057], ["Al", 1.57, 1.963, 13.336], ["Cu", 5.443, 4.047, 13.68], ["Zn", 7.009, 2.541, 14.767], ["Al", 3.202, 0.696, 15.142], ["Al", 1.725, 3.561, 15.425], ["Al", 6.113, 0.224, 15.679], ["Al", 4.654, 2.861, 15.857], ["Cu", 0.862, 1.195, 15.972], ["Cu", 3.174, 4.463, 17.21], ["Al", 7.041, 2.674, 17.458], ["Al", 4.644, 0.518, 17.838], ["Al", 2.325, 2.143, 17.859], ["Al", 0.018, 0.027, 18.165], ["Cu", 4.687, 2.987, 18.386], ["Cu", 6.193, 1.523, 19.571], ["Al", 3.198, 4.528, 19.776], ["Al", 0.854, 2.378, 20.102], ["Al", 6.185, 3.992, 20.221], ["Al", 3.848, 1.847, 20.524], ["Cu", 0.011, 0.051, 20.728], ["Cu", 2.354, 3.383, 21.9], ["Al", 6.201, 1.59, 22.123], ["Al", 4.698, 4.247, 22.45], ["Al", 1.512, 1.055, 22.548], ["Al", 7.697, 3.721, 22.87], ["Cu", 3.854, 1.922, 23.086]], "upper_crystal": {"fills_the_heights_above_A": 23.668, "vectors_A": [[-0.8445, -4.8015, 0.0], [7.6847, 0.0, 0.0], [3.8423, 1.8753, 2.3425]], "atoms_A": [["Cu", 0.009, 0.042, 20.74], ["Cu", 1.508, -1.421, 21.911], ["Al", -3.83, -0.559, 22.444], ["Al", 1.505, 1.054, 22.549], ["Al", -1.487, 1.585, 22.124], ["Al", -0.839, -1.09, 22.87]]}}, "notes_on_the_results": {"doubts": ["Its disturbed atoms lie in separate layers, or spread over more than 9 Å, so it may include a fault beside the named boundary, and its values are those of the whole."]}, "run_times": ["r²SCAN relaxation between two leads, in our DFT code (84 atoms): 11 s on one H200.", "r²SCAN relaxation of a bicrystal and its third vector, in our DFT code, 2 runs (144 atoms): 89 to 108 s each on 32 vCPUs (AMD EPYC, AMD EPYC 9755).", "r²SCAN relaxation between two leads, in our DFT code, 2 runs (84 to 168 atoms): 59 to 107 s each on 32 vCPUs (AMD EPYC, Intel Xeon).", "r²SCAN transmission in our DFT code, 3 runs (120 to 240 atoms): 1,406 to 3,694 s each on 32 vCPUs (AMD EPYC, Intel Xeon).", "PBEsol transmission in our DFT code, 3 runs (120 to 240 atoms): 834 to 3,557 s each on 32 vCPUs (AMD EPYC, Intel Xeon).", "LAK transmission in our DFT code, 3 runs (120 to 240 atoms): 1,526 to 5,453 s each on 32 vCPUs (AMD EPYC).", "r²SCAN relaxation of a bicrystal and its third vector, in our DFT code, 2 runs (72 atoms): 87 to 195 s each on 16 vCPUs (Intel Xeon)."]}